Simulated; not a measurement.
{"film": "hydrogenated amorphous silicon carbide (SiC:H) with 42% H", "guest": "Co", "charge": "0", "method": "Plane-wave PAW DFT in our DFT code, at Γ, in fixed periodic cells with one added atom of the guest. Many starts were proposed by a learned potential, and r²SCAN found every structure here, with a cutoff of 330 eV, coarse grids and a held total spin. Energies are single points at those structures, with a free spin and the program's search for lower electronic states, in r²SCAN, r²SCAN+rVV10 and PBEsol at 570 eV, and in HSE06 and DD-PBE0 at 510 eV. (The cutoffs are smooth, and the program's warnings quote their upper ends, 10% higher.) Another method may prefer another site, spin or path than r²SCAN's. DD-PBE0 is PBE0 with 1/ε∞ of exact exchange, here 0.24. A full shell with a wide gap was tested for a magnetic state only in r²SCAN. There is no spin–orbit coupling, and no thermal or zero-point term. A cell's highest filled and lowest empty Kohn–Sham levels are given where they lie at the guest, shifted for its images, which can put them outside the gap.", "cells": "The film is modelled by 5 periodic cells, with no surface, which were chosen from 12 for a low energy and a wide gap. Each was built from chosen groups, with no dangling bond, by Wooten, Winer and Weaire's bond switching on our own rough springs, at a chosen 1.95 g/cm³, so its chemistry is assumed, and a deposited film has more defects. The learned potential PET-MAD-S 1.6 then relaxed each, with or without a brief anneal, and kept whichever of 70 or more local disturbances lowered it, and r²SCAN+rVV10 relaxed it to zero stress. This record uses 3 of them.", "check_against_measurements": "This film and charge haven't been checked. In the method's main check, which it missed, singly charged ions' barriers in SiO₂ and As₂Se₃ were about a quarter too low. Six looser comparisons were from 56% too low to 31% too high, and four disputed or doubtful measurements were missed by factors of 2 to 9.", "known_errors": "Cells' barriers scatter by a median 21% of their mean. A missed chain leaves a barrier too high, and a missed site too low. Searched twice as hard from another seed, 11 barriers under 2.8 eV moved by a mean of 7% (37% at worst). Higher ones are usually too high: 11 moved by a mean of 12% (39% at worst), mostly downwards. The RPA, at r²SCAN's structures, differed from 113 full shells' barriers by a mean of 4%, and VASP's r²SCAN from 14 barriers by 1%. In cells four times as large, 9 barriers at charge +1 moved by a mean of 1.4%, and 3 other saddles weren't found again. Real films have rarer and deeper traps, and other defects, than a few small cells do.", "film_alone": {"atoms_in_a_cell": {"Si": 40, "C": 44, "H": 60}, "density_g_per_cm3": 1.98, "r²SCAN_permittivity_at_Γ_as_a_median_of_three_cells": {"static": 5.76, "optical": 4.25}, "gap_at_Γ_eV": {"r²SCAN": 3.09, "r²SCAN+rVV10": 3.06, "PBEsol": 2.67, "HSE06": 3.7, "DD-PBE0": 4.37}}, "definitions": "A cell's barrier is the highest top on the lowest chain of hops found that takes the guest from its lowest site to a site at least 10 Å away, and counts from the lowest site. The search, in r²SCAN, pulled the guest from the low sites in many directions, ran elastic bands between some of them, converged the saddles that mattered, and relaxed to both sides of each. The other methods were run only at the first site and r²SCAN's one or two highest tops, so they can miss their own highest. It's that atom's own barrier, with no field and no other defect. The charge is the whole cell's, and the barrier has no correction for its images. The film's strain energy is that of its atoms as they stand, with the guest taken away, over the untouched film. Its lasting change compares the last site with the first, each emptied and relaxed. Two of the film's atoms count as bonded up to 0.33 Å over their covalent radii's sum, unless both are Si, Ge, B or P and they share two or more N, O or C neighbours. A bond is listed as broken or made only if their distance also changes by over 0.5 Å, and a metal's contacts with metals, Si or Ge aren't listed.", "this_charge's_mean_energy_over_the_stablest_at_mid-gap_eV": {"r²SCAN": 0.0, "HSE06": 0.0}, "methods_spread_percent_of_r²SCAN's": 1, "methods_agree_on_the_cells'_order": false, "by_cell": {"cell 1": {"search": "7 paths that a learned potential proposed, 164 pulls (25 of them drawing together atoms of the film that had lost a bond) and 11 bands met 104 sites and 20 converged saddles, in 8,130 force calls, of which the last 3,901 gained little or nothing.", "r²SCAN": {"lowest_site": {"film's_bonds_changed": {"broken": {"Si–H": 1}}, "neighbours_Å": "H 1.52, H 1.70, Si 2.20, Si 2.22, C 2.36", "cell's_moment_μB": 1.0, "guest's_Hirshfeld_moment_μB": 0.92, "highest_filled_level": {"over_the_film's_valence_edge_eV": 0.32, "share_on_the_guest": 0.7}, "lowest_empty_level": {"over_the_film's_valence_edge_eV": 2.23, "share_on_the_guest": 0.55}, "film's_strain_energy_eV": 2.42, "atoms_within_3.6_Å_of_the_guest_xyz": "H 0.34 0.40 1.43; H 1.23 -1.14 -0.31; Si 0.73 -0.86 -1.82; Si 0.41 2.16 0.12; H -0.31 -2.13 0.55; Si -0.99 1.14 -1.63; C -2.25 0.66 -0.29; H -2.02 1.07 0.70; H 2.61 -0.21 0.96; Si -3.05 -1.04 -0.16; C -0.59 -3.19 0.63; C -0.41 2.91 -1.55; H -1.32 2.44 1.90; C 2.08 2.69 -0.67; C -0.38 2.97 1.75"}, "highest_top": {"distance_from_the_lowest_site_Å": 2.8, "film's_bonds_changed_since_then": {"made": {"Si–H": 1}}, "cell's_moment_μB": 1.0, "guest's_Hirshfeld_moment_μB": 0.81, "highest_filled_level": {"over_the_film's_valence_edge_eV": 0.9, "share_on_the_guest": 0.69}, "lowest_empty_level": {"over_the_film's_valence_edge_eV": 2.31, "share_on_the_guest": 0.48}, "film's_strain_energy_eV": 2.03, "atoms_within_3.6_Å_of_the_guest_xyz": "C 0.04 1.63 1.19; Si 1.50 0.56 1.39; C 1.93 -0.50 -0.71; Si 0.49 -1.02 -1.81; Si -0.82 1.79 -1.01; Si -1.34 -1.85 -0.22; C -0.53 0.50 -2.51; Si -1.68 1.25 1.80; H -1.78 -0.20 2.12; H -0.97 -2.42 1.10; H 0.59 -1.31 2.57; C -2.41 1.75 0.04; Si -2.98 -0.07 -0.15; H 2.02 2.09 -0.83; C 1.45 -0.66 2.75; Si 2.84 1.00 -1.38; H 2.74 1.36 1.34"}, "hops": [{"top_eV": 2.39, "next_site_eV": 1.18, "neighbours_there_Å": "H 1.61, C 1.97, C 2.04, Si 2.22, Si 2.22", "guest_moves_Å": 3.9, "film's_largest_move_Å": 1.3, "lesser_sites_passed": 1}, {"top_eV": 1.65, "neighbours_at_the_top_Å": "H 1.55, C 2.01, Si 2.18, C 2.23, Si 2.25", "next_site_eV": 1.33, "neighbours_there_Å": "H 1.55, C 1.98, Si 2.21, Si 2.23, C 2.48", "guest_moves_Å": 1.1, "film's_largest_move_Å": 1.0}, {"top_eV": 1.66, "neighbours_at_the_top_Å": "H 1.48, H 1.79, H 1.84, H 1.86, C 2.05, Si 2.51", "next_site_eV": 1.13, "neighbours_there_Å": "H 1.55, H 1.56, H 1.78, H 1.83, Si 2.15, C 2.19", "guest_moves_Å": 1.1, "film's_largest_move_Å": 0.8, "lesser_sites_passed": 1}, {"top_eV": 1.9, "neighbours_at_the_top_Å": "C 1.90, H 2.03, H 2.11, Si 2.21", "next_site_eV": 1.49, "neighbours_there_Å": "H 1.80, C 1.93, Si 2.20, C 2.28", "guest_moves_Å": 2.6, "film's_largest_move_Å": 1.6, "lesser_sites_passed": 2}, {"top_eV": 2.2, "neighbours_at_the_top_Å": "H 1.49, H 2.12, Si 2.18, C 2.21, Si 2.65", "next_site_eV": 1.17, "neighbours_there_Å": "H 1.50, H 1.60, Si 2.23", "guest_moves_Å": 3.3, "film's_largest_move_Å": 1.5, "lesser_sites_passed": 2}, {"top_eV": 1.58, "neighbours_at_the_top_Å": "H 1.48, H 1.89, H 1.93, Si 2.18, Si 2.49, Si 2.62", "next_site_eV": 0.91, "neighbours_there_Å": "H 1.54, H 1.77, C 1.80, Si 2.24, Si 2.40", "guest_moves_Å": 1.5, "film's_largest_move_Å": 1.1, "lesser_sites_passed": 1}], "film's_bonds_changed_at_the_end": {"broken": {"Si–C": 1}, "made": {"Si–H": 1}}, "lasting_change_in_the_film_eV": 0.0}}, "cell 2": {"search": "21 paths that a learned potential proposed, 457 pulls (82 of them drawing together atoms of the film that had lost a bond) and 22 bands met 194 sites and 66 converged saddles, in 20,178 force calls, of which the last 3,805 gained little or nothing. It had gone on from a lower site that was found after it first ended.", "r²SCAN": {"lowest_site": {"film's_bonds_changed": {"broken": {"Si–C": 3}, "made": {"Si–Si": 1, "Si–C": 1}}, "neighbours_Å": "H 1.67, H 1.71, C 1.91, C 2.06", "cell's_moment_μB": 1.0, "guest's_Hirshfeld_moment_μB": 1.2, "highest_filled_level": {"over_the_film's_valence_edge_eV": 0.44, "share_on_the_guest": 0.49}, "lowest_empty_level": {"over_the_film's_valence_edge_eV": 1.43, "share_on_the_guest": 0.27}, "film's_strain_energy_eV": 1.89, "atoms_within_3.6_Å_of_the_guest_xyz": "H -0.65 0.31 1.50; H -1.38 -1.00 -0.12; C 1.13 1.44 -0.53; C 1.39 -1.34 0.71; Si 0.25 -0.86 2.13; Si -0.90 -2.09 -1.16; Si 2.13 0.63 -1.93; H -2.51 1.49 0.46; H -0.35 2.33 1.82; Si 1.20 -2.76 -0.52; Si -0.02 2.71 -1.42; Si 2.00 2.11 1.06; H -1.92 -1.66 1.81; C -0.94 -1.09 -2.79; Si 3.10 -0.67 0.64; H -3.03 0.17 -1.60; C -1.17 -2.03 2.51; C 0.61 2.55 2.30; Si -2.15 0.44 -2.77; Si 0.80 -0.54 -3.40"}, "highest_top": {"distance_from_the_lowest_site_Å": 1.7, "film's_bonds_changed_since_then": "none", "neighbours_Å": "C 2.03, Si 2.15, Si 2.20, C 2.21, C 2.26, Si 2.32, Si 2.35", "cell's_moment_μB": 1.0, "guest's_Hirshfeld_moment_μB": 0.8, "highest_filled_level": {"over_the_film's_valence_edge_eV": 0.64, "share_on_the_guest": 0.18}, "lowest_empty_level": {"over_the_film's_valence_edge_eV": 1.91, "share_on_the_guest": 0.51}, "film's_strain_energy_eV": 4.88, "atoms_within_3.6_Å_of_the_guest_xyz": "C 0.17 -0.81 1.86; Si 1.08 1.63 -0.90; Si -2.06 -0.74 -0.12; C -0.02 2.15 0.50; C 2.23 0.35 -0.07; Si -0.17 -2.22 0.67; Si -0.49 0.18 -2.30; Si 1.87 -0.07 1.77; C 0.83 -2.40 -1.06; Si 2.43 -1.27 -1.02; C -2.34 -0.26 -1.89; H -3.09 -0.22 0.81; H -1.71 1.06 2.57; Si -0.99 -0.09 3.16; Si -1.17 3.31 -0.44; Si 0.79 2.76 2.10"}, "hops": [{"top_eV": 2.43, "neighbours_at_the_top_Å": "C 2.03, Si 2.15, Si 2.20, C 2.21, C 2.26, Si 2.32, Si 2.35", "next_site_eV": 0.54, "neighbours_there_Å": "C 1.91, C 1.96, Si 2.19, Si 2.26, Si 2.32", "guest_moves_Å": 2.9, "film's_largest_move_Å": 2.1, "lesser_sites_passed": 2}, {"top_eV": 1.81, "next_site_eV": 1.55, "neighbours_there_Å": "C 1.91, C 2.04, Si 2.13, Si 2.35, Si 2.36, Si 2.46, Si 2.83", "guest_moves_Å": 1.8, "film's_largest_move_Å": 0.7}, {"top_eV": 2.37, "neighbours_at_the_top_Å": "H 1.72, C 1.98, Si 2.18, C 2.61", "next_site_eV": 1.23, "neighbours_there_Å": "H 1.60, C 1.97, Si 2.28, C 2.36", "guest_moves_Å": 2.7, "film's_largest_move_Å": 1.4, "lesser_sites_passed": 2}, {"top_eV": 1.96, "neighbours_at_the_top_Å": "H 1.53, H 1.67, H 2.01, Si 2.09, C 2.49", "next_site_eV": 1.5, "neighbours_there_Å": "H 1.50, H 1.62, H 1.89, H 1.91, C 2.39", "guest_moves_Å": 0.8, "film's_largest_move_Å": 1.7, "lesser_sites_passed": 1}, {"top_eV": 1.78, "neighbours_at_the_top_Å": "H 1.58, H 1.65, H 1.94, C 2.10", "next_site_eV": 1.27, "neighbours_there_Å": "H 1.63, H 1.97, C 2.07, Si 2.16, C 2.26", "guest_moves_Å": 1.6, "film's_largest_move_Å": 0.6}, {"top_eV": 2.02, "neighbours_at_the_top_Å": "H 1.70, H 1.71, C 2.04, Si 2.14", "next_site_eV": 1.15, "neighbours_there_Å": "H 1.62, H 1.81, C 2.00, H 2.09, Si 2.21", "guest_moves_Å": 3.4, "film's_largest_move_Å": 2.3, "lesser_sites_passed": 2}], "film's_bonds_changed_at_the_end": {"broken": {"Si–Si": 1, "Si–C": 2}, "made": {"Si–C": 3}}, "lasting_change_in_the_film_eV": -1.42}}, "cell 3": {"search": "3 paths that a learned potential proposed, 179 pulls (47 of them drawing together atoms of the film that had lost a bond) and 11 bands met 125 sites and 13 converged saddles, in 7,918 force calls, of which the last 3,931 gained little or nothing.", "r²SCAN": {"lowest_site": {"film's_bonds_changed": {"broken": {"Si–C": 3}, "made": {"Si–C": 1, "C–C": 1}}, "neighbours_Å": "C 2.08, Si 2.18, Si 2.19, Si 2.19, C 2.19, Si 2.25, Si 2.43", "cell's_moment_μB": 1.0, "guest's_Hirshfeld_moment_μB": 0.61, "highest_filled_level": {"over_the_film's_valence_edge_eV": 0.62, "share_on_the_guest": 0.27}, "lowest_empty_level": {"over_the_film's_valence_edge_eV": 1.87, "share_on_the_guest": 0.38}, "film's_strain_energy_eV": 0.48, "atoms_within_3.6_Å_of_the_guest_xyz": "C -0.88 0.95 1.62; Si -2.13 0.36 0.26; Si 1.59 -1.08 -1.05; Si 0.73 1.04 -1.79; C -1.27 1.06 -1.44; Si 0.72 -1.71 1.28; Si 0.63 2.06 1.12; C 1.69 1.98 -0.50; H -1.18 -2.83 -0.26; Si -0.86 -0.23 3.05; C -0.85 -2.00 2.34; C -2.27 1.74 1.52; H 1.07 -2.99 0.63; H 1.51 -2.30 -1.90; Si -2.01 -2.53 0.93; Si -1.46 2.90 -1.06; C 3.36 -0.64 -0.55; C 2.24 -1.27 2.34; C -3.23 -1.19 0.56; C -0.40 3.54 0.41"}, "highest_top": {"distance_from_the_lowest_site_Å": 5.2, "film's_bonds_changed_since_then": {"broken": {"Si–C": 1, "C–C": 1}, "made": {"Si–C": 3}}, "neighbours_Å": "H 1.69, H 1.73, H 1.92, H 1.96, Si 2.39", "cell's_moment_μB": 1.0, "guest's_Hirshfeld_moment_μB": 1.15, "highest_filled_level": {"over_the_film's_valence_edge_eV": 1.26, "share_on_the_guest": 0.67}, "film's_strain_energy_eV": 0.83, "atoms_within_3.6_Å_of_the_guest_xyz": "H -1.30 -0.86 -0.64; H 0.80 0.44 -1.47; H -0.88 -0.31 1.67; H 0.50 1.87 0.34; C 1.69 -0.24 -1.25; Si 1.92 -1.34 0.46; C -1.37 0.69 1.89; H 1.56 0.70 1.79; Si -0.41 2.27 1.51; H -2.33 0.71 1.37; Si -1.21 -1.40 -2.12; H 2.53 0.46 -1.15; C 1.96 -0.28 2.07; H -0.70 0.93 -3.01; H -1.10 -2.53 1.70; H -0.71 2.86 -1.66; C 1.24 -3.14 0.62; H -3.11 1.34 -0.89; Si 1.78 -1.44 -2.67; C 0.30 -2.58 -2.38; H 2.53 2.19 1.18; C -1.25 0.06 -3.37"}, "hops": [{"top_eV": 1.23, "neighbours_at_the_top_Å": "H 1.88, Si 2.18, C 2.24, Si 2.25, C 2.35, Si 2.50", "next_site_eV": 0.83, "neighbours_there_Å": "H 1.61, H 1.97, C 2.10, Si 2.12, Si 2.35", "guest_moves_Å": 1.5, "film's_largest_move_Å": 2.0, "lesser_sites_passed": 1}, {"top_eV": 1.44, "neighbours_at_the_top_Å": "H 1.57, H 1.59, Si 2.15, C 2.32", "next_site_eV": 0.58, "neighbours_there_Å": "H 1.51, H 1.53, H 1.60, H 2.10", "guest_moves_Å": 1.7, "film's_largest_move_Å": 3.0, "lesser_sites_passed": 2}, {"neighbours_at_the_top_Å": "H 1.69, H 1.73, H 1.92, H 1.96, Si 2.39", "next_site_eV": 1.25, "neighbours_there_Å": "H 1.55, H 1.58, H 1.59, H 1.88, C 2.44", "guest_moves_Å": 5.1, "film's_largest_move_Å": 0.7, "lesser_sites_passed": 4}, {"top_eV": 1.51, "neighbours_at_the_top_Å": "H 1.54, H 1.57, H 1.74, H 1.85", "next_site_eV": 1.26, "neighbours_there_Å": "H 1.53, H 1.59, H 1.77, H 1.88, Si 2.17, C 2.49, Si 2.62", "guest_moves_Å": 0.8, "film's_largest_move_Å": 0.5}, {"top_eV": 1.79, "neighbours_at_the_top_Å": "H 1.50, H 1.70, H 1.75, C 2.17, Si 2.66", "next_site_eV": 1.65, "neighbours_there_Å": "H 1.61, H 1.85, C 2.01, Si 2.16, Si 2.52", "guest_moves_Å": 2.4, "film's_largest_move_Å": 0.6, "lesser_sites_passed": 3}], "film's_bonds_changed_at_the_end": {"broken": {"Si–C": 1, "C–C": 1}, "made": {"Si–C": 3}}, "lasting_change_in_the_film_eV": 0.5}}}, "doubts": ["Some of these results are doubtful; see the notes after them."], "notes_on_the_results": {"doubts": ["In the single step over the highest top in cell 2, one of the film's atoms moves 1.5 Å, and the guest only 0.1 Å. That may be what frees the guest, or a lower chain may avoid it.", "In cell 3 the guest leaves the film damaged, so a lower way probably exists, which may be a collective one."]}, "run_times": ["further relaxations at one charge, in r²SCAN at the searches' cutoff, in our DFT code, 3 runs (145 atoms): 2,140 to 3,749 s each on 16 vCPUs (AMD EPYC 9755, Intel Xeon 6975P-C).", "a stretch of the search for hops, in r²SCAN at the searches' cutoff, in our DFT code, 10 runs (145 atoms): 10 to 10,140 s each on 16 vCPUs (Intel Xeon, Intel Xeon 6975P-C).", "searches for saddles and their ends with a learned potential, and not DFT, 8 runs (145 atoms): 230 to 587 s each on one shared H100.", "saddles from proposed paths, in r²SCAN at the searches' cutoff, in our DFT code, 3 runs (145 atoms): 4,359 to 9,318 s each on 16 vCPUs (AMD EPYC, Intel Xeon).", "a stretch of the search for hops, in r²SCAN at the searches' cutoff, in our DFT code, 5 runs (145 atoms): 427 to 1,233 s each on one H100.", "bands that could complete a lower chain, in r²SCAN at the searches' cutoff, in our DFT code, 3 runs (145 atoms): 110 to 156 s each on one H100.", "single points in r²SCAN, with the search for lower states, in our DFT code, 12 runs (144 to 145 atoms): 37 to 728 s each on 8 vCPUs (AMD EPYC, AMD EPYC 9755, Intel Xeon).", "single points in r²SCAN, then r²SCAN+rVV10, then PBEsol, with the search for lower states, in our DFT code, 8 runs (145 atoms): 190 to 521 s each on 8 vCPUs (AMD EPYC 9755, Intel Xeon).", "single points in HSE06, then DD-PBE0, with the search for lower states, in our DFT code, 8 runs (145 atoms): 25 to 51 s each on one H100.", "relaxations of the film with the guest taken out, in r²SCAN at the searches' cutoff, in our DFT code, 4 runs (144 atoms): 182 to 427 s each on 4 vCPUs (AMD EPYC 9755, Intel Xeon).", "saddles from proposed paths, in r²SCAN at the searches' cutoff, in our DFT code (145 atoms): 228 s on one H100."]}